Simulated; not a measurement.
{"formula": "MgMn3Te4", "space_group": "P-4m2", "property": "relaxed structure and formation energy", "method": {"name": "r²SCAN+rVV10", "program": "dft", "known_error": "On compounds with a large volume per atom in our tests, it missed measured formation enthalpies by 0.06 eV per atom and volumes by 1.7% on average. Its competing phases and elements may have used any of our builds. Put on one zero, their energies agreed within 0.13 meV per atom in nine of ten, but about one magnetic run in fifty ended in another state."}, "notes": ["A learned potential took the relaxation's first steps, and DFT finished it. No distortion of lower symmetry was looked for, except any that an order of spins or orbitals brings, so the crystal may be unstable against one.", "The values with spin–orbit coupling rest on a further run, with no atom moved and the spins started along c. All the others leave it out.", "The hull is built from a list of measured and predicted phases of these elements, in the same method. Most of those were relaxed by a learned potential and then loosely by DFT, which in a few left the potential's cell as it was.", "In our tests the cohesive energies of 22 transition metals missed by 0.4 eV per atom on average, and a compound carries its elements' errors in proportion.", "A label such as Mn1 counts that element's sites, in the structure's order.", "The formation energy is relative to hcp Mg, antiferromagnetic δ-Mn (lower in r²SCAN+rVV10 than its usual form) and trigonal Te.", "Our list of phases has no other structure of this formula, so none was compared.", "The relaxed crystal is itself among the listed phases, one from the Materials Project.", "Its gap is called direct or indirect in the zone of the magnetic cell, which is twice as large as the crystal's primitive cell and folds its bands.", "Without a U, the gap in r²SCAN+rVV10 of a compound with moments on an open d shell can be several times too narrow.", "With spin–orbit coupling a gap in r²SCAN+rVV10 is usually too narrow, so it needn't be nearer the real one than the gap without.", "r²SCAN+rVV10 can choose the wrong magnetic order, or give one to a crystal that really has none."], "values": {"formation_energy_eV_per_atom": -0.658, "energy_above_hull_meV_per_atom": 25, "cohesive_energy_eV_per_atom": 3.44, "band_gap_eV": 2.13, "gap_is_direct": true, "least_direct_gap_eV": 2.13, "density_g_per_cm3": 4.61, "volume_Å3_per_atom": 31.49, "magnetic_order": "antiferromagnetic", "kind_of_order_is_decided_in_this_method": true, "net_moment_μB_per_formula_unit": 0.0, "formation_energy_with_spin_orbit_eV_per_atom": -0.649, "band_gap_with_spin_orbit_eV": 1.98, "dimensions_of_bonding": 3, "is_polar": false, "nearest_neighbours_Å": {"Mn–Te": 2.72, "Mg–Te": 2.78}, "neighbours": {"Mg": "4 Te at 2.78 Å [MgTe₄ tetrahedron]", "Mn1": "4 Te at 2.72 Å [MnTe₄ tetrahedron]", "Mn2": "4 Te at 2.72 Å [MnTe₄ tetrahedron]", "Te1": "2 Mn at 2.72 Å and 2 Mg at 2.78 Å", "Te2": "4 Mn at 2.72 Å"}, "lowest_mixture_of_other_formulas": [{"formula": "MnTe", "space_group": "P4/nmm", "share_of_atoms": 0.75, "formation_energy_eV_per_atom": -0.568, "structure_is_from": "our own calculations"}, {"formula": "MgTe", "space_group": "P6_3mc", "share_of_atoms": 0.25, "formation_energy_eV_per_atom": -1.029, "structure_is_from": "the Materials Project"}], "energy_above_that_mixture_meV_per_atom": 25}, "structure": {"cell": {"a": 4.462, "c": 12.656}, "sites": [["Mg", "1a", 0, 0, 0], ["Mn", "1d", 0, 0, 0.5], ["Mn", "2f", 0.5, 0.5, 0.2537], ["Te", "2g", 0, 0.5, 0.1307], ["Te", "2g", 0, 0.5, 0.6231]], "relaxed_in": "r²SCAN+rVV10", "before_relaxation": {"source": "a calculated one from the Alexandria database", "space_group": "P-4m2", "cell": {"a": 4.536, "c": 12.78}, "sites": [["Mg", "1a", 0, 0, 0], ["Mn", "1d", 0, 0, 0.5], ["Mn", "2f", 0.5, 0.5, 0.2526], ["Te", "2g", 0, 0.5, 0.1305], ["Te", "2g", 0, 0.5, 0.6238]]}}, "notes_on_the_results": {"notes": ["Through its 4 Te, Mg shares corners with 4 Mg (Mg–Te–Mg 107°) and 8 Mn. Through its 4 Te, Mn1 shares corners with 12 Mn (Mn–Te–Mn 109 to 110°). Through its 4 Te, Mn2 shares corners with 4 Mg and 8 Mn (Mn–Te–Mn 109 to 110°).", "The MnTe in the mixture lies 12 meV per atom below its usual form, which is in space group P6_3/mmc (COD 1537607)."]}, "run_times": {"relaxation_and_ground_state": ["The learned potential PET-OMat, first guess at the structure, which DFT may not use (8 atoms): 9 s on 4 vCPUs (AMD EPYC).", "r²SCAN+rVV10 single point, 8 runs (8 atoms, spin-polarised): from 17 s (36 k-points) to 37 s (144 k-points) on 4 vCPUs (AMD EPYC), summing to 2.9 min.", "r²SCAN+rVV10 single point, 8 runs (16 atoms, spin-polarised): from 8 s (50 k-points, light settings) to 16 s (64 k-points, light settings) on 16 vCPUs (AMD EPYC), summing to 95 s.", "r²SCAN+rVV10 relaxation, 2 runs (spin-polarised, 5 steps): 13 s (8 atoms, 100 k-points) and 14 s (16 atoms, 16 k-points) on 16 vCPUs (AMD EPYC).", "r²SCAN+rVV10 single point with band energies, 3 runs (16 atoms, spin-polarised): from 10 s (16 k-points, bands at 10 k-points) to 37 s (72 k-points, bands at 26 k-points) on 16 vCPUs (AMD EPYC), summing to 84 s.", "r²SCAN+rVV10+SOC single point with band energies, 2 runs (16 atoms, 16 k-points): 2.8 min (bands at 10 k-points) and 16 min (with a search for the band edges over many further k-points) on 16 vCPUs (AMD EPYC).", "Together these used 6.1 vCPU-hours."]}}